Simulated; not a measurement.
{"formula": "NaCeCuCl6", "space_group": "C2/c", "property": "magnetic ground state among collinear orders", "method": {"name": "r²SCAN+rVV10", "program": "dft", "known_error": "On compounds of Ce, Yb and the actinides in our tests, it told rightly whether a magnet has a net moment or is an antiferromagnet in 29 of 41, and gave moments to 30 of 43 that have no magnetic order. Its competing phases and elements may have used any of our builds. Put on one zero, their energies agreed within 0.13 meV per atom in nine of ten, but about one magnetic run in fifty ended in another state."}, "notes": ["The moments are spins alone, and a site's is that within a sphere whose radius is about 0.4 of its atom's shortest bond.", "A label such as Cl1 counts that element's sites, in the structure's order.", "The polarisation is averaged over about 0.1 eV.", "r²SCAN leaves the 4f electron of trivalent Ce at the Fermi level, which can make an insulator a metal. A partly filled 4f shell has several states in r²SCAN, and a calculation can end in one that is up to 0.1 eV per atom above the lowest. r²SCAN binds monovalent Cu in halides too weakly against divalent Cu and the metal, by 0.3 to 0.5 eV for each Cu atom in our tests against measurement. So it makes the real CuCl, CuBr and CuI unstable, and halides with less Cu too stable.", "Without a U, r²SCAN+rVV10 can turn an insulating oxide or halide with moments into a metal.", "r²SCAN+rVV10 can give a metal moments that are too large, or that the real one lacks, and can choose the wrong order.", "The moment on Ce is the spin alone, without the orbital moment, which opposes the spin and is usually larger."], "caution": "Some of these results are doubtful; see the notes after them.", "structure": {"cell": {"a": 6.741, "b": 11.125, "c": 12.174, "beta": 92.76}, "sites": [["Na", "4a", 0, 0, 0], ["Ce", "4e", 0, 0.3301, 0.25], ["Cu", "4e", 0, 0.6706, 0.25], ["Cl", "8f", 0.1428, 0.4791, 0.8704], ["Cl", "8f", 0.1577, 0.1793, 0.8626], ["Cl", "8f", 0.1825, 0.1679, 0.3783]], "relaxed_in": "r²SCAN+rVV10", "starting_structure": "a calculated one from the Alexandria database"}, "values": {"magnetic_order": "ferrimagnetic", "kind_of_order_is_decided_in_this_method": false, "net_moment_μB_per_formula_unit": 0.0, "site_moments_μB": {"Ce": 0.68, "Cu": -0.45, "Cl1": -0.05, "Cl2": -0.05}, "spin_polarisation_at_fermi_level_percent": 100, "whole_band_gap_of_the_insulating_spin_eV": 2.5, "list_of_orders": [{"order": "spins opposed in 2/3 of the Cu–Cu pairs at 6.50 Å, half at 7.18 Å and 2/3 of the Ce–Cu pairs at 3.75 Å (0.5 μB on Ce and 0.3 μB on Cu)", "energy_meV_per_magnetic_atom": -0.4}, {"order": "spins opposed in none of the Cu–Cu pairs at 6.50 Å, half at 7.18 Å and all of the Ce–Cu pairs at 3.75 Å (0.4 μB on Ce and 0.3 μB on Cu)", "energy_meV_per_magnetic_atom": -0.4}, {"order": "spins opposed in none of the Cu–Cu pairs at 6.50 Å, all at 7.18 Å and all of the Ce–Cu pairs at 3.75 Å (0.4 μB on Ce and 0.3 μB on Cu)", "energy_meV_per_magnetic_atom": -0.1}, {"order": "the ground state's order (spins opposed in none of the Cu–Cu pairs at 6.50 Å, none at 7.18 Å and all of the Ce–Cu pairs at 3.75 Å)", "energy_meV_per_magnetic_atom": 0}]}, "ground_state": {"method": "r²SCAN+rVV10", "program": "dft", "energy_above_hull_meV_per_atom": 70}, "notes_on_the_results": {"notes": ["Another order lies about as low in the rougher runs, and the net moment is small, so the kind of order isn't decided.", "By their coarse meshes of k-points, the list's energies can be several meV off.", "The crystal's relaxation began in space group P-31c with 18 atoms in the primitive cell, and didn't keep that symmetry.", "Spins are opposed in all of the Ce–Cu pairs at 3.79 Å and in all at 3.81 Å.", "This is the lowest state found from 14 collinear starts. The list's distances and energies, per Ce or Cu atom, are from rougher runs with fewer k-points, on the structure to which parallel spins first relaxed. The differences below zero are too small for those runs to tell, and the lowest had no final run. Some spins of a parallel start turned over by themselves, so there is no relaxed parallel state to compare with. The list leaves out further states, from +0.8 up.", "The state that parallel spins led to gains 40 meV per Ce or Cu atom by a distortion that changes the crystal's symmetry, to which an opposed order led. Much of that gain may come from another filling of the f orbitals, and not from the atoms' moves.", "The ground state's Fermi level lies less than 0.1 eV above a gap of about 0.7 eV, with 2 electrons between them for every 18 atoms, and about 0.1 eV below a gap of about 0.8 eV, with 2 holes between them for every 18 atoms. It is a half-metal, with its gap in the spin of the negative moments."]}}